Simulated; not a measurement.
{"formula": "CuSn4", "space_group": "I4/mmm", "property": "plasma frequency and Fermi velocity", "method": {"name": "r²SCAN", "program": "The DFT code and BoltzTraP2 26.3.1", "known_error": "In our tests on 28 metals, its plasma frequencies missed the measured ones by 13% in the median and were mostly too high, most of all in the magnets Fe and FeSn, at 1.7 and 2.6 times the measured."}, "notes": ["BoltzTraP2 interpolated the bands from 957 irreducible k-points. The sums over the Fermi surface are at 300 K, without spin–orbit coupling. The plasma frequency is Drude's, unscreened. All electrons are taken to have one mean free path λ, which isn't calculated. Correlations that make electrons heavier are left out.", "The remaining notes are on the crystal's structure and ground state.", "r²SCAN puts grey tin, the reference for Sn, about 0.1 eV per atom too far below white tin, the metal (against the real difference in Mehl et al., arXiv:2010.07168). So a metal's formation energy can be about 0.1 eV too high for each Sn atom, as our fit to measured intermetallics also finds, with a wide scatter. That changes its energy above the hull only where elemental Sn is a competing phase."], "structure": {"cell": {"a": 4.429, "c": 12.685}, "sites": [["Cu", "2a", 0, 0, 0], ["Sn", "8g", 0, 0.5, 0.1305]], "relaxed_in": "r²SCAN", "starting_structure": "a guess, made by putting other elements into another crystal's structure, and relaxing or resizing it with learned potentials"}, "values": {"plasma_frequency_eV": 8.5, "rms_fermi_velocity_1e5_m_per_s": 11.8, "resistivity_times_mean_free_path_1e-16_ohm_m2": 8.65, "lowest_plasma_frequency_eV": 8.48, "highest_plasma_frequency_eV": 8.54, "resistivity_times_mean_free_path_along_best_axis_1e-16_ohm_m2": 8.49, "resistivity_times_mean_free_path_along_worst_axis_1e-16_ohm_m2": 8.73}, "ground_state": {"method": "r²SCAN", "program": "dft", "energy_above_hull_meV_per_atom": 128, "magnetic_order": "none"}, "notes_on_the_results": {"notes": ["The plasma frequency is 8.48 eV in the ab plane and 8.54 along c, with a root mean square of 8.50. On their own k-mesh, these sums have 0.49 states per eV and atom at the Fermi level.", "The resistivity times λ is 8.73 × 10⁻¹⁶ Ω m² in the ab plane and 8.49 along c, with a harmonic mean of 8.65."]}, "run_times": {"this_property": ["r²SCAN single point with band energies, 5 runs (5 atoms, 400 k-points): from 12 s to 17 s (both of those: bands at 320 k-points) on 4 vCPUs (AMD EPYC), summing to 75 s.", "r²SCAN single point with band energies, 2 runs (5 atoms, 400 k-points): 6 s (bands at 387 k-points) and 10 s (bands at 957 k-points) on 16 vCPUs (AMD EPYC).", "BoltzTraP2, band interpolation and Boltzmann transport, 4 runs (5 atoms, 5 bands): from 9 s (65 irreducible k-points) to 14 s (957 irreducible k-points) on 4 vCPUs (AMD EPYC), summing to 41 s.", "Together these used 12 vCPU-minutes."]}}